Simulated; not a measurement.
{"formula": "CsBe2AcF8", "space_group": "R-3", "property": "relaxed structure and formation energy", "method": {"name": "r²SCAN", "program": "dft", "known_error": "On oxides and halides in our tests, it missed measured formation enthalpies by 0.07 eV per atom and volumes by 1% on average."}, "notes": ["A learned potential took the relaxation's first steps, and DFT finished it. No distortion of lower symmetry was looked for, except any that an order of spins or orbitals brings, so the crystal may be unstable against one.", "The values with spin–orbit coupling rest on a further run, with no atom moved. All the others leave it out.", "The hull is built from a list of measured and predicted phases of these elements, in the same method. Most of those were relaxed by a learned potential and then loosely by DFT, which in a few left the potential's cell as it was.", "A label such as F1 counts that element's sites, in the structure's order.", "The formation energy is relative to bcc Cs, hcp Be, fcc Ac and F₂ molecules.", "Our list of phases has no other structure of this formula, so none was compared.", "Actinium has no stable isotope, so this crystal is radioactive.", "The gap of a halide in r²SCAN is typically 25 to 35% too narrow, by our tests."], "values": {"formation_energy_eV_per_atom": -3.747, "energy_above_hull_meV_per_atom": 74, "cohesive_energy_eV_per_atom": 5.32, "band_gap_eV": 7.31, "gap_is_direct": true, "least_direct_gap_eV": 7.31, "density_g_per_cm3": 4.39, "volume_Å3_per_atom": 16.71, "magnetic_order": "none", "formation_energy_with_spin_orbit_eV_per_atom": -3.746, "band_gap_with_spin_orbit_eV": 7.25, "least_direct_gap_with_spin_orbit_eV": 7.25, "dimensions_of_bonding": 3, "is_polar": false, "nearest_neighbours_Å": {"Be–F": 1.48, "Ac–F": 2.45, "Cs–F": 3.09}, "neighbours": {"Cs": "12 F (6 at 3.09 and 6 at 3.41 Å)", "Be": "4 F (1 at 1.48 and 3 at 1.58 Å) [BeF₄ tetrahedron, angles 105 to 113°]", "Ac": "6 F at 2.45 Å [AcF₆ octahedron]", "F1": "1 Be at 1.48 Å and 3 Cs at 3.09 Å", "F2": "1 Be at 1.58 Å, 1 Ac at 2.45 Å and 1 Cs at 3.41 Å"}, "shortest_distances_of_other_pairs_Å": {"Be–Ac": 3.62, "Cs–Be": 3.76}, "lowest_mixture_of_other_formulas": [{"formula": "CsBe2F5", "space_group": "P4_132", "share_of_atoms": 0.667, "formation_energy_eV_per_atom": -3.444, "structure_is_from": "the Materials Project"}, {"formula": "AcF3", "space_group": "P6_3cm", "share_of_atoms": 0.333, "formation_energy_eV_per_atom": -4.577, "structure_is_by_analogy": true}], "energy_above_that_mixture_meV_per_atom": 74}, "structure": {"cell": {"a": 5.167, "c": 26.014}, "sites": [["Cs", "3a", 0, 0, 0], ["Be", "6c", 0, 0, 0.2454], ["Ac", "3b", 0, 0, 0.5], ["F", "6c", 0, 0, 0.3023], ["F", "18f", 0.0309, 0.2942, 0.7786]], "relaxed_in": "r²SCAN", "before_relaxation": {"source": "a calculated one from the Alexandria database", "space_group": "R-3", "cell": {"a": 5.306, "c": 26.387}, "sites": [["Cs", "3a", 0, 0, 0], ["Be", "6c", 0, 0, 0.2455], ["Ac", "3b", 0, 0, 0.5], ["F", "6c", 0, 0, 0.3021], ["F", "18f", 0.0074, 0.28, 0.7783]]}}, "notes_on_the_results": {"notes": ["Through its 4 F, Be shares corners with 3 Ac. Through its 6 F, Ac shares corners with 6 Be. That count leaves out Cs.", "No moments survive from a start with parallel spins.", "The band gap is direct, at Γ."]}, "run_times": {"relaxation_and_ground_state": ["The learned potential PET-MAD, first guess at the structure, which DFT may not use (12 atoms): 12 s on 4 vCPUs (AMD EPYC).", "r²SCAN single point, 3 runs (12 atoms): from 12 s (32 k-points) to 25 s (49 k-points, spin-polarised) on 4 vCPUs (Intel Xeon), summing to 61 s.", "r²SCAN relaxation (12 atoms, 49 k-points, 8 steps): 78 s on 4 vCPUs (Intel Xeon).", "r²SCAN single point with band energies, 2 runs (12 atoms, 49 k-points): 12 s (bands at 3 k-points) and 23 s (bands at 46 k-points) on 4 vCPUs (Intel Xeon).", "r²SCAN+SOC single point with band energies (12 atoms, 32 k-points, bands at 7 k-points): 15 s on 16 vCPUs (Intel Xeon).", "Together these used 16 vCPU-minutes."]}}